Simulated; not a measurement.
{"material": "amorphous La₅₂Hf₄₈ oxide", "nominal_atomic_percent": {"Hf": 17.52, "La": 18.98, "O": 63.5}, "how_its_cells_were_made": "The learned potential PET-MAD-S 1.6 cooled 6 melts of about 100 atoms (starting temperature 4400 to 4500 K) at 98 to 290 K/ps, with its pressure corrected to DFT's, to 45% of their starting temperature, and then to 300 K in a few ps. VASP, in r²SCAN+rVV10 without spin, then relaxed each glass's atoms and volume at 0 K. Springs kept the hot anions from pairing. So fast a quench leaves more disorder than a real glass has, and the composition may really crystallise or unmix.", "cell": "Number 3 of 6. One cell's values scatter about the glass's.", "atoms_in_the_cell": {"Hf": 17, "La": 18, "O": 61}, "structure": {"method": "A learned potential's quench, last relaxed in r²SCAN+rVV10 by our DFT code.", "cubic_cell_side_angstrom": 11.162, "positions_angstrom": {"Hf": [[9.19, 5.53, 1.63], [0.14, 8.03, 10.8], [6.11, 0.7, 9.15], [3.08, 8.96, 1.12], [1.3, 7.35, 3.38], [8.43, 1.0, 0.64], [6.18, 6.8, 2.83], [0.36, 3.74, 10.68], [8.93, 3.25, 9.26], [5.41, 3.24, 3.24], [3.57, 8.96, 5.26], [9.37, 5.93, 5.02], [0.95, 5.6, 7.8], [1.5, 0.25, 7.14], [3.2, 9.32, 8.89], [10.71, 2.87, 6.6], [0.06, 8.69, 6.21]], "La": [[0.95, 0.05, 3.49], [6.85, 8.89, 6.43], [5.95, 10.33, 3.13], [3.69, 5.53, 5.29], [9.38, 10.87, 8.19], [3.57, 1.34, 1.12], [3.4, 2.91, 8.8], [8.75, 2.07, 3.69], [3.1, 5.54, 0.73], [4.91, 6.37, 8.5], [9.11, 9.12, 2.66], [8.88, 6.67, 8.46], [4.35, 1.34, 5.59], [6.96, 3.82, 6.55], [6.31, 3.86, 11.08], [0.92, 3.82, 3.47], [6.21, 8.79, 10.88], [0.63, 0.25, 10.77]], "O": [[1.49, 9.26, 7.56], [6.91, 7.71, 8.89], [1.98, 10.67, 1.39], [5.09, 7.71, 4.47], [7.19, 5.64, 1.28], [6.69, 2.41, 4.68], [9.39, 8.77, 7.22], [10.94, 1.95, 4.81], [4.57, 7.22, 1.62], [2.82, 8.95, 3.21], [2.45, 5.72, 3.26], [11.07, 8.83, 4.12], [7.5, 4.61, 8.86], [0.88, 4.64, 1.12], [2.5, 0.11, 8.88], [10.67, 6.63, 6.49], [9.28, 4.02, 5.44], [9.87, 7.35, 0.92], [4.85, 1.87, 10.34], [0.95, 4.29, 6.19], [1.79, 2.32, 10.76], [7.5, 10.79, 10.67], [5.42, 1.88, 7.67], [9.7, 3.87, 2.63], [6.97, 8.49, 1.95], [5.14, 10.29, 5.32], [2.51, 10.75, 5.39], [10.25, 0.29, 1.58], [10.94, 10.68, 6.19], [4.45, 4.82, 10.08], [10.07, 2.03, 10.59], [7.23, 10.85, 7.73], [0.06, 6.9, 9.23], [2.76, 6.13, 7.5], [1.83, 1.92, 2.7], [3.85, 3.38, 4.43], [0.08, 1.42, 8.0], [7.84, 6.29, 6.33], [3.94, 7.9, 10.25], [8.82, 2.33, 7.46], [4.95, 10.24, 9.33], [7.53, 2.03, 10.03], [4.82, 1.25, 3.08], [1.67, 4.65, 9.5], [10.88, 6.11, 3.57], [4.17, 8.5, 7.2], [7.37, 2.5, 1.62], [4.9, 4.57, 7.04], [1.94, 7.63, 5.32], [4.65, 10.17, 1.06], [1.82, 9.19, 10.49], [1.48, 7.54, 1.29], [10.28, 9.6, 10.18], [8.32, 6.59, 3.4], [9.48, 4.61, 10.91], [4.5, 3.71, 1.51], [2.49, 1.95, 6.8], [10.53, 4.2, 8.39], [7.9, 0.09, 2.39], [5.87, 5.09, 3.93], [7.83, 9.43, 4.5]]}}, "density": {"method": "The volume that VASP's r²SCAN+rVV10 gave after the learned potential's quench.", "known_error": "It was 4% from the measured density (root mean square) in 45 oxide glasses and dense films.", "g_per_cm3": 7.77}, "thermal_conductivity": {"method": "Calculated by the harmonic theory of Allen and Feldman, in r²SCAN+rVV10 without spin, by our plane-wave PAW DFT code. That relaxed the cell's atoms again at its volume, to 0.003 eV/Å, and found its force constants by perturbation theory, at 500 eV and Γ. They were interpolated to 4×4×4 wavevectors, with the long-ranged forces of the Born charges. A mode's diffusivity sums its couplings to the others by the heat flux, and we gave that sum's delta function a Gaussian's standard deviation of 0.99 meV, which is four spacings of the lower half of the modes. The modes have Bose–Einstein statistics, and the structure is frozen at every temperature. Anharmonicity, the long free paths of sound waves, any electrons' heat and a film's interfaces are left out.", "known_error": "It usually reads low, and it failed its check on films. For about 55 bulk oxide glasses at room temperature, it gave a median 0.8 of the measured value, and 0.65 to 1.1 for eight in ten. About a quarter of those were measured as diffusivities, which we multiplied by our own heat capacities. For 19 oxide and nitride films the median was 0.8 too, but that range was 0.5 to 1.6, and it predicted the changes between one laboratory's films no better than assuming none. In–Zn and In–Ga–Zn oxides read 0.45 to 0.75, and no oxide of Hf or Zr could be checked. Other temperatures are nearly unchecked, and the cold values can be much lower still, as Si₃N₄'s was at 100 K.", "cautions": ["Some of these results are doubtful; see the notes after them."], "at_300_k_w_per_m_k": 0.783, "along_x_y_and_z_at_300_k_w_per_m_k": [0.813, 0.766, 0.771], "by_temperature_w_per_m_k": {"100 K": 0.426, "150 K": 0.569, "200 K": 0.669, "250 K": 0.737, "300 K": 0.783, "400 K": 0.839, "500 K": 0.868, "600 K": 0.886}, "notes_on_the_results": {"cautions": ["In this cell, some interpolated modes away from Γ are imaginary, and are left out."]}}, "dielectric_response": {"method": "Perturbation theory in r²SCAN+rVV10 by our DFT code, on a shifted 2×2×2 mesh, with the ions' part from the harmonic modes at Γ. One soft mode can dominate that part in a cell.", "known_error": "These weren't themselves checked against measurements. In 356 oxide cells both constants were a median 2% above those of a method in VASP, whose static constant erred by about 25% against measured oxides. That one was 1.6 to 1.8 times too high for five of nine films with much La or Zr, and only 0.4 to 0.6 of the four highest measured constants, those of Nb₂O₅, SrTa₂O₆, LaLuO₃ and a bismuth borate.", "electronic_dielectric_constant": 4.31, "static_dielectric_constant": 22.5, "mean_born_charges_e": {"Hf": 4.83, "La": 4.16, "O": -2.58}}, "notes_on_the_results": {"remarks": ["2 of the 6 melts showed Bragg peaks at first, and ended amorphous only when cooled again, faster."]}, "run_times": ["r²SCAN+rVV10 relaxation, perturbation theory with a field and Allen–Feldman sums in our DFT code (96 atoms): 831 s on 16 vCPUs (AMD EPYC)."]}